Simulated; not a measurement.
{"formula": "Rb3K2OsO6", "space_group": "C2/m", "property": "orbital make-up of the electronic states", "method": {"name": "r²SCAN, with Löwdin's projections of the states", "program": "our DFT code", "known_error": "In our tests on 61 crystals, our DFT code and VASP agreed within 0.05 eV on a centre and 1 point on a share nine times in ten, but another choice of orbitals often changes a share by 10 to 60% of itself, and typically moves a centre by 0.1 eV, or by 0.3 for an early metal's d and 0.7 for a metal's p."}, "notes": ["Our DFT code projects the states on free atoms' orbitals, made orthogonal by Löwdin's method, and our own script averages over energy, so counts and shares are approximate.", "A shell's centre is the mean energy of the middle 80% of its filled states, over all its element's atoms, and its marks are the means around their 10% and 90% points. Its count includes its share of the bonds, so a formally empty shell has one too.", "What a shell has below the lowest energy that is counted, as in the 2s bands of N, O and F, is left out, so its count can be short.", "Energies are from the valence-band top, and states are counted down to −12 eV, or −17 for Rb 4p and K 3p. A shell may have gaps between its marks, so its centre is a mean and needn't be a level. Weight in a distant band can pull a mark far out, and the centre too.", "The shares of the highest filled and the lowest empty state are means over any states that are degenerate with them. Those within 0.3 eV can differ, since a flatter band nearby can outweigh that state.", "The rest of the states lies in shells that aren't named, such as most elements' outer s, or in no orbital, as between the atoms. Most metals' empty p shells aren't projected on, so their neighbours' counts and shares take in part of that weight.", "These states are calculated without spin–orbit coupling, which would split Os 5d and Rb 4p.", "The remaining notes are on the crystal's structure and ground state.", "The magnetic orders were compared without spin–orbit coupling, which is strong on Os, and can change which is lowest.", "r²SCAN can choose the wrong magnetic order, or give one to a crystal that really has none."], "caution": "The crystal's structure or ground state is in some doubt; see the notes after the results.", "values": {"filled_shells": {"Rb 4p": {"electrons_per_atom": 5.9, "centre_eV": -11.85, "lower_mark_eV": -12.4, "upper_mark_eV": -11.5}, "K 3p": {"electrons_per_atom": 5.9, "centre_eV": -13.75, "lower_mark_eV": -14.0, "upper_mark_eV": -13.5}, "Os 5d": {"electrons_per_atom": 4.8, "centre_eV": -6.12, "lower_mark_eV": -6.7, "upper_mark_eV": -3.1}, "O 2p": {"electrons_per_atom": 5.0, "centre_eV": -3.24, "lower_mark_eV": -6.2, "upper_mark_eV": -1.8}}, "shares_within_0.3_eV_of_the_valence_band_top_percent": {"O 2p": 51, "Os 5d": 41, "the rest": 8}, "shares_within_0.3_eV_of_the_conduction_band_bottom_percent": {"O 2p": 49, "Os 5d": 45, "the rest": 7}, "shares_of_the_highest_filled_state_percent": {"O 2p": 54, "Os 5d": 41, "the rest": 6}, "shares_of_the_lowest_empty_state_percent": {"Os 5d": 46, "O 2p": 45, "the rest": 9}, "other_spins_edge_below_the_valence_band_top_eV": 1.44, "other_spins_edge_above_the_conduction_band_bottom_eV": 0.21, "top_and_bottom_have_opposite_spins": false}, "structure": {"cell": {"a": 6.408, "b": 10.975, "c": 6.424, "beta": 109.59}, "sites": [["Rb", "2a", 0, 0, 0], ["Rb", "4g", 0, 0.3285, 0], ["K", "4h", 0, 0.1656, 0.5], ["Os", "2d", 0, 0.5, 0.5], ["O", "4i", 0.3177, 0, 0.6857], ["O", "8j", 0.1828, 0.3777, 0.6803]], "relaxed_in": "r²SCAN", "starting_structure": "a calculated one from the Alexandria database"}, "ground_state": {"method": "r²SCAN", "program": "our DFT code", "energy_above_hull_meV_per_atom": 0, "magnetic_order": "ferromagnetic", "kind_of_order_is_decided_in_this_method": false}, "notes_on_the_results": {"notes": ["The highest energy at which Rb 4p holds most of the states is −11.44 eV, and the next band begins 4.40 eV above that. The highest energy at which K 3p holds most of the states is −13.49 eV, and the next band begins 0.85 eV above that.", "The remaining notes are on the crystal's structure and ground state.", "The magnetic order is undecided, since an order that lay near or below parallel spins in rougher runs has no final run on this structure.", "A distortion to a lower symmetry strains the crystal by up to 0.5% and shifts atoms by up to 0.04 Å, which is averaged out in the structure that is given.", "Without a U, the gap in r²SCAN of a compound with moments on an open d shell can be several times too narrow."]}, "run_times": {"this_property": ["Our DFT code, r²SCAN single point with density of states (24 atoms, 75 k-points, 486-point k-mesh for the density of states, spin-polarised): 5.1 min on 16 vCPUs (Intel Xeon)."]}}